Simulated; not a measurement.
{"formula": "Mo2Mn4Zn3C3", "space_group": "C2/c", "property": "plasma frequency and Fermi velocity", "method": {"name": "r²SCAN", "program": "The DFT code and BoltzTraP2 26.3.1", "known_error": "In our tests on 28 metals, its plasma frequencies missed the measured ones by 13% in the median and were mostly too high, most of all in the magnets Fe and FeSn, at 1.7 and 2.6 times the measured."}, "notes": ["BoltzTraP2 interpolated the bands from 4016 irreducible k-points. The sums over the Fermi surface are at 300 K, without spin–orbit coupling. The plasma frequency is Drude's, unscreened. All electrons are taken to have one mean free path λ, which isn't calculated. Correlations that make electrons heavier are left out.", "These are the figures of the magnetic order that is given, and can change much with that order.", "The remaining notes are on the crystal's structure and ground state.", "r²SCAN can give a metal moments that are too large, or that the real one lacks, and can choose the wrong order."], "caution": "Some of these results are doubtful; see the notes after them.", "values": {"plasma_frequency_eV": 0.82, "rms_fermi_velocity_1e5_m_per_s": 1.81, "resistivity_times_mean_free_path_1e-16_ohm_m2": 149, "lowest_plasma_frequency_eV": 0.57, "highest_plasma_frequency_eV": 0.97, "resistivity_times_mean_free_path_along_best_axis_1e-16_ohm_m2": 114, "resistivity_times_mean_free_path_along_worst_axis_1e-16_ohm_m2": 275}, "structure": {"cell": {"a": 8.826, "b": 5.082, "c": 13.145, "beta": 102.99}, "sites": [["Mo", "8f", 0.0544, 0.0847, 0.9088], ["Mn", "8f", 0.1113, 0.4166, 0.0851], ["Mn", "8f", 0.222, 0.4157, 0.4149], ["Zn", "4e", 0, 0.5312, 0.25], ["Zn", "8f", 0.1927, 0.1095, 0.2499], ["C", "4c", 0.25, 0.25, 0], ["C", "8f", 0.0847, 0.2539, 0.5]], "relaxed_in": "r²SCAN", "starting_structure": "a calculated one from the Open Quantum Materials Database"}, "ground_state": {"method": "r²SCAN", "program": "dft", "energy_above_hull_meV_per_atom": 54, "magnetic_order": "antiferromagnetic"}, "notes_on_the_results": {"notes": ["The plasma frequency is 0.97 eV at 2° from a, 0.87 along b and 0.57 at 2° from the normal to the ab plane, with a root mean square of 0.82. On their own k-mesh, these sums have 0.094 states per eV and atom at the Fermi level.", "The resistivity times λ is 114 × 10⁻¹⁶ Ω m² at 3° from a, 128 along b and 275 at 3° from the normal to the ab plane, with a harmonic mean of 149.", "In this method it has few carriers, whose number rests on a slight overlap of the bands, so these figures are only rough."]}, "run_times": {"this_property": ["r²SCAN single point with band energies, 21 runs (24 atoms, 300 k-points, spin-polarised): from 94 s (bands at 262 k-points) to 6.3 min (bands at 446 k-points) on 16 vCPUs, summing to 81 min.", "BoltzTraP2, band interpolation and Boltzmann transport, 4 runs (24 atoms): from 3 s (20 bands, 82 irreducible k-points) to 15 s (24 bands, 1,528 irreducible k-points) on 4 vCPUs (AMD EPYC), summing to 28 s.", "BoltzTraP2, band interpolation and Boltzmann transport (24 atoms, 24 bands, 4,016 irreducible k-points): 42 s on 32 vCPUs (Intel Xeon).", "Together these used 22 vCPU-hours."]}}